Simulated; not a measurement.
{"material": "amorphous Si₀.₈In₀.₂O₁.₉ on Si", "family": "amorphous insulators on silicon, germanium and other cubic channels", "design": {"channel": "Si", "host": "Si", "guest": "In", "share": 0.2, "nitrogen": 0}, "what": "one periodic stack of amorphous Si₀.₈In₀.₂O₁.₉ and Si(001), with two interfaces", "formula": "In8O92Si120", "method": "A stack is periodic, with two abrupt interfaces on Si(001), and has no native oxide, interlayer, hydrogen or fixed charge. The insulator has just enough extra anions to take the electrons of the faces' cut bonds. The insulator was melted and quenched between the faces by the learned potential PET-MAD, with every mass set to 25 u, under restraints that keep the channel whole, its back bonds free of anions, the anions apart and the film unpolarised. Then r²SCAN relaxed it for up to about eight steps at one k-point, with the channel's inner planes held, and lined up the two sides by the potentials at their atoms. The insulator's edges are medians over 6 cells of the glass alone, which PET-MAD quenched and r²SCAN relaxed. They are from PBE0 with 1/ε∞ of exact exchange, in one snapshot of PET-MAD's zero-point and 300 K vibrations. The channel's edges are HSE06's at r²SCAN's lattice, with the valence edge raised as spin–orbit coupling raises r²SCAN's. The code is our DFT code, but for the channel's lattice and spin–orbit shift and the glass's ε∞, which are VASP's.", "check_against_measurements": {"summary": "This method failed its check, against internal photoemission from one group on 12 channels and photoemission from seven groups on silicon. Between channels, a change in the insulator's conduction edge over the channel's valence edge was 0.68 eV off (root mean square), where 0.5 was allowed and predicting no change gives 0.70. A change of insulator was 0.69 eV off for electrons, against 0.64, and 0.87 for holes, against 0.92. Without silica, both were about twice as far off as predicting no change. Against internal photoemission, the conduction edges of insulators other than silica lay 0.5 eV too low on silicon, on average, and 0.5 eV too high on germanium. Barriers for holes were 0.7 eV too high on average, and Al₂O₃'s and HfO₂'s on silicon 0.9 to 2.3 eV too high. Nine of the alloy channels weren't compared, SiGe among them. The channel's gap, which the barrier for electrons subtracts, is unchecked, as are the density, the permittivity and the bonds.", "properties": {}}, "caveats": ["The potential feels no long-range field, and it sets where the ions near the interface end up, and so the interface's dipole. Melting eight pairs again in r²SCAN moved their mean barriers by up to 0.7 eV, and the standard errors leave that out.", "A stack has a gap if r²SCAN gives it over 0.3 eV at its one k-point. The others are averaged in, and the mean is unsound if they are the majority.", "By our own rule, a cell is partly crystallised if its cations' strongest Bragg peak is over half a perfect crystal's. Glassy ones have 0.15 to 0.4 of it, and some lie between.", "The hybrid's gaps of these glasses can miss those of real films by about 2 eV either way. Silica's is 9.9 eV against a measured 8.9 (Afanas'ev and Stesmans, 2000)."], "against_photoemission": "This very pair wasn't compared. In the check's SiO₂ on Si, the insulator's conduction edge over the channel's valence edge is 0.11 eV below the median of 3 series of measurements (whose values span 0.2 eV), and the barrier for holes is 1.13 eV above the median of 5 series of measurements (whose values span 0.5 eV). This design may miss by another amount.", "this_stack": {"electron_barrier_ev": null, "hole_barrier_ev": null, "r2scan_gap_at_one_k_point_ev": 0.061}, "mean_of_all_stacks": {"electron_barrier_ev": null, "hole_barrier_ev": null, "percent_with_a_gap": 20.0}, "partly_crystallised": false, "strongest_bragg_peak_of_the_cations": 0.168, "mean_atom_of_the_channel_faces": {"bonds_to_insulator_anions": 2.062, "bonds_to_insulator_cations": 0.0, "bonds_along_the_face": 0.0, "share_with_under_four_bonds": 0.0}, "largest_force_left_ev_angstrom": 0.29, "quench_ps": 13.8, "structure_from_learned_potential": {"lattice_angstrom": [[10.88, 0.0, 0.0], [0.0, 10.88, 0.0], [0.0, 0.0, 31.789]], "sites_fractional": [["Si", 0.0274, 0.022, 0.4261], ["Si", 0.2272, 0.2328, 0.4257], ["Si", 0.951, 0.4777, 0.4297], ["Si", 0.2704, 0.7684, 0.4298], ["Si", 0.4788, 0.9748, 0.4264], ["Si", 0.7631, 0.2519, 0.4266], ["Si", 0.5288, 0.5242, 0.4253], ["Si", 0.7283, 0.7276, 0.4141], ["Si", 0.1144, 0.3794, 0.3885], ["Si", 0.3719, 0.1225, 0.3855], ["Si", 0.1264, 0.8702, 0.3861], ["Si", 0.3739, 0.6239, 0.3865], ["Si", 0.623, 0.3678, 0.3854], ["Si", 0.8761, 0.1186, 0.3844], ["Si", 0.6135, 0.874, 0.3803], ["Si", 0.8693, 0.6117, 0.3787], ["Si", 0.9986, 0.2507, 0.3427], ["Si", 0.2485, 0.9974, 0.3422], ["Si", 0.9994, 0.7477, 0.3426], ["Si", 0.246, 0.4983, 0.3445], ["Si", 0.4961, 0.2472, 0.3427], ["Si", 0.7486, 0.9976, 0.3418], ["Si", 0.4921, 0.7452, 0.3403], ["Si", 0.7424, 0.4887, 0.3395], ["Si", 0.125, 0.125, 0.2995], ["Si", 0.375, 0.375, 0.2995], ["Si", 0.125, 0.625, 0.2995], ["Si", 0.375, 0.875, 0.2995], ["Si", 0.625, 0.125, 0.2995], ["Si", 0.875, 0.375, 0.2995], ["Si", 0.625, 0.625, 0.2995], ["Si", 0.875, 0.875, 0.2995], ["Si", 0.0, 0.0, 0.2567], ["Si", 0.25, 0.25, 0.2567], ["Si", 0.0, 0.5, 0.2567], ["Si", 0.25, 0.75, 0.2567], ["Si", 0.5, 0.0, 0.2567], ["Si", 0.75, 0.25, 0.2567], ["Si", 0.5, 0.5, 0.2567], ["Si", 0.75, 0.75, 0.2567], ["Si", 0.125, 0.375, 0.2139], ["Si", 0.375, 0.125, 0.2139], ["Si", 0.125, 0.875, 0.2139], ["Si", 0.375, 0.625, 0.2139], ["Si", 0.625, 0.375, 0.2139], ["Si", 0.875, 0.125, 0.2139], ["Si", 0.625, 0.875, 0.2139], ["Si", 0.875, 0.625, 0.2139], ["Si", 0.0, 0.25, 0.1711], ["Si", 0.25, 0.0, 0.1711], ["Si", 0.0, 0.75, 0.1711], ["Si", 0.25, 0.5, 0.1711], ["Si", 0.5, 0.25, 0.1711], ["Si", 0.75, 0.0, 0.1711], ["Si", 0.5, 0.75, 0.1711], ["Si", 0.75, 0.5, 0.1711], ["Si", 0.125, 0.125, 0.1283], ["Si", 0.375, 0.375, 0.1283], ["Si", 0.125, 0.625, 0.1283], ["Si", 0.375, 0.875, 0.1283], ["Si", 0.625, 0.125, 0.1283], ["Si", 0.875, 0.375, 0.1283], ["Si", 0.625, 0.625, 0.1283], ["Si", 0.875, 0.875, 0.1283], ["Si", 0.0028, 0.0036, 0.0838], ["Si", 0.2514, 0.2456, 0.0855], ["Si", 0.0008, 0.5008, 0.0853], ["Si", 0.2482, 0.7514, 0.086], ["Si", 0.5055, 0.0013, 0.0837], ["Si", 0.7471, 0.2514, 0.0826], ["Si", 0.5032, 0.5012, 0.0836], ["Si", 0.7528, 0.748, 0.0835], ["Si", 0.1275, 0.3747, 0.0439], ["Si", 0.3756, 0.1244, 0.042], ["Si", 0.1353, 0.882, 0.0414], ["Si", 0.3739, 0.6307, 0.0431], ["Si", 0.6258, 0.3779, 0.0364], ["Si", 0.8798, 0.1312, 0.0391], ["Si", 0.6379, 0.8796, 0.0389], ["Si", 0.8805, 0.6228, 0.0397], ["Si", 0.9744, 0.2891, 0.9987], ["Si", 0.2602, 0.9745, 0.9862], ["Si", 0.0032, 0.7595, 0.9994], ["Si", 0.2773, 0.4729, 0.0021], ["Si", 0.4788, 0.2632, 0.9956], ["Si", 0.8, 0.9731, 0.9961], ["Si", 0.4714, 0.7896, 0.0036], ["Si", 0.7666, 0.495, 0.9924], ["O", 0.1744, 0.8165, 0.5525], ["O", 0.5233, 0.8254, 0.658], ["O", 0.3298, 0.6291, 0.5407], ["O", 0.7238, 0.8447, 0.7065], ["Si", 0.3925, 0.9817, 0.864], ["O", 0.2393, 0.0873, 0.553], ["O", 0.2054, 0.3517, 0.6733], ["O", 0.6305, 0.2413, 0.6593], ["O", 0.9473, 0.7672, 0.6059], ["O", 0.421, 0.1193, 0.8814], ["O", 0.6385, 0.244, 0.8762], ["Si", 0.8305, 0.6826, 0.5978], ["Si", 0.9028, 0.58, 0.7625], ["O", 0.2493, 0.9829, 0.8492], ["Si", 0.2643, 0.0578, 0.6019], ["O", 0.9337, 0.0435, 0.5599], ["In", 0.7471, 0.9677, 0.5718], ["Si", 0.5479, 0.3371, 0.6879], ["O", 0.7934, 0.0735, 0.6275], ["Si", 0.5517, 0.1523, 0.904], ["O", 0.4698, 0.4656, 0.4674], ["Si", 0.8628, 0.0198, 0.8229], ["O", 0.0853, 0.7327, 0.6866], ["O", 0.4008, 0.7537, 0.7795], ["Si", 0.1068, 0.967, 0.8635], ["O", 0.6104, 0.0162, 0.9012], ["O", 0.8516, 0.3693, 0.8659], ["O", 0.9465, 0.5406, 0.4761], ["O", 0.9585, 0.7618, 0.5078], ["O", 0.2018, 0.273, 0.8973], ["O", 0.8578, 0.5942, 0.5559], ["O", 0.5381, 0.6468, 0.8892], ["O", 0.1291, 0.1248, 0.4416], ["O", 0.9497, 0.7221, 0.7546], ["O", 0.2135, 0.7252, 0.4751], ["O", 0.4199, 0.2635, 0.6979], ["O", 0.7704, 0.6001, 0.8704], ["Si", 0.8886, 0.5139, 0.8594], ["Si", 0.2423, 0.988, 0.7261], ["O", 0.2144, 0.8871, 0.9469], ["O", 0.0576, 0.7128, 0.9535], ["Si", 0.2887, 0.2251, 0.6793], ["O", 0.8081, 0.9455, 0.8627], ["O", 0.0096, 0.5419, 0.8857], ["In", 0.1228, 0.7924, 0.6218], ["O", 0.4815, 0.7197, 0.9585], ["O", 0.7597, 0.5461, 0.751], ["O", 0.0389, 0.2505, 0.9531], ["O", 0.373, 0.8744, 0.4393], ["Si", 0.7479, 0.2824, 0.8443], ["Si", 0.439, 0.6296, 0.7532], ["O", 0.7586, 0.9036, 0.5111], ["O", 0.0785, 0.2951, 0.6016], ["O", 0.8151, 0.9643, 0.7774], ["O", 0.5376, 0.6806, 0.7171], ["O", 0.0736, 0.0644, 0.9004], ["Si", 0.6811, 0.6494, 0.9082], ["Si", 0.6489, 0.4522, 0.7685], ["In", 0.1612, 0.5574, 0.7021], ["Si", 0.4343, 0.9009, 0.7794], ["In", 0.093, 0.9823, 0.5344], ["Si", 0.7341, 0.938, 0.9069], ["O", 0.8293, 0.809, 0.4403], ["O", 0.5293, 0.4658, 0.6659], ["O", 0.6333, 0.6295, 0.4373], ["In", 0.1186, 0.4285, 0.9168], ["O", 0.3694, 0.3909, 0.5373], ["O", 0.3282, 0.997, 0.7663], ["O", 0.3728, 0.9559, 0.6092], ["O", 0.9821, 0.9673, 0.4735], ["O", 0.9342, 0.922, 0.7045], ["In", 0.5859, 0.6174, 0.6332], ["O", 0.2806, 0.6863, 0.9071], ["O", 0.9261, 0.5379, 0.8097], ["O", 0.267, 0.4689, 0.6029], ["O", 0.7585, 0.0905, 0.7092], ["O", 0.8746, 0.3918, 0.9799], ["In", 0.8919, 0.4546, 0.6686], ["Si", 0.6045, 0.1293, 0.4975], ["Si", 0.3715, 0.5091, 0.5683], ["O", 0.2133, 0.1256, 0.7078], ["O", 0.3151, 0.9172, 0.6885], ["O", 0.0921, 0.8256, 0.8799], ["Si", 0.3766, 0.8567, 0.6472], ["O", 0.8166, 0.1624, 0.8245], ["Si", 0.2065, 0.693, 0.5254], ["O", 0.3794, 0.3725, 0.9845], ["O", 0.4219, 0.8673, 0.8944], ["O", 0.6318, 0.0967, 0.545], ["O", 0.8637, 0.3587, 0.4367], ["Si", 0.8045, 0.9586, 0.7268], ["O", 0.3203, 0.5673, 0.7324], ["O", 0.7089, 0.7697, 0.5945], ["O", 0.5313, 0.9179, 0.7407], ["O", 0.7117, 0.5635, 0.9495], ["O", 0.8741, 0.266, 0.6613], ["O", 0.785, 0.5831, 0.636], ["O", 0.0652, 0.5087, 0.6437], ["O", 0.7134, 0.7938, 0.9172], ["Si", 0.1557, 0.3977, 0.6255], ["O", 0.4, 0.9188, 0.9916], ["Si", 0.4264, 0.7282, 0.9114], ["O", 0.4815, 0.951, 0.8234], ["Si", 0.9597, 0.6163, 0.5196], ["O", 0.5037, 0.2377, 0.4922], ["O", 0.0114, 0.9983, 0.825], ["Si", 0.8718, 0.8618, 0.4851], ["O", 0.9821, 0.5015, 0.7263], ["O", 0.7922, 0.0127, 0.9464], ["O", 0.3, 0.1751, 0.6312], ["O", 0.7214, 0.1826, 0.4693], ["O", 0.2048, 0.5202, 0.9617], ["In", 0.9795, 0.1384, 0.6141], ["Si", 0.7569, 0.1677, 0.6657], ["O", 0.8968, 0.8611, 0.9901], ["Si", 0.5795, 0.8198, 0.7072], ["O", 0.5327, 0.2089, 0.9505], ["Si", 0.1448, 0.1685, 0.9273], ["O", 0.5063, 0.5432, 0.583], ["O", 0.6907, 0.3706, 0.8078], ["O", 0.288, 0.3044, 0.4652], ["O", 0.3017, 0.7353, 0.6342], ["O", 0.5474, 0.018, 0.4686], ["O", 0.131, 0.9972, 0.6197], ["O", 0.2366, 0.1081, 0.9618], ["Si", 0.4089, 0.3482, 0.4916], ["O", 0.1318, 0.9014, 0.7428], ["Si", 0.1604, 0.771, 0.922], ["O", 0.5243, 0.5306, 0.7781], ["Si", 0.0239, 0.8169, 0.7235], ["O", 0.0989, 0.5921, 0.5351], ["O", 0.6265, 0.3542, 0.7309]]}, "structure_after_r2scan": {"lattice_angstrom": [[10.88, 0.0, 0.0], [0.0, 10.88, 0.0], [0.0, 0.0, 31.789]], "sites_fractional": [["Si", 0.0213, 0.0161, 0.4274], ["Si", 0.2203, 0.2207, 0.426], ["Si", 0.963, 0.4653, 0.4302], ["Si", 0.2755, 0.7707, 0.4313], ["Si", 0.4772, 0.9785, 0.4267], ["Si", 0.7582, 0.2592, 0.4258], ["Si", 0.5241, 0.5242, 0.4248], ["Si", 0.7182, 0.7311, 0.4201], ["Si", 0.114, 0.3694, 0.3873], ["Si", 0.3693, 0.1209, 0.3853], ["Si", 0.1261, 0.8682, 0.3878], ["Si", 0.3719, 0.6255, 0.3864], ["Si", 0.6221, 0.373, 0.3842], ["Si", 0.8715, 0.1183, 0.3861], ["Si", 0.6119, 0.8732, 0.3812], ["Si", 0.8722, 0.6185, 0.3865], ["Si", 0.9952, 0.246, 0.3421], ["Si", 0.2468, 0.9953, 0.3422], ["Si", 0.998, 0.7462, 0.3438], ["Si", 0.2452, 0.4962, 0.3444], ["Si", 0.4955, 0.2476, 0.3426], ["Si", 0.7473, 0.9962, 0.3421], ["Si", 0.4917, 0.7456, 0.3401], ["Si", 0.7493, 0.497, 0.3416], ["Si", 0.125, 0.125, 0.2995], ["Si", 0.375, 0.375, 0.2995], ["Si", 0.125, 0.625, 0.2995], ["Si", 0.375, 0.875, 0.2995], ["Si", 0.625, 0.125, 0.2995], ["Si", 0.875, 0.375, 0.2995], ["Si", 0.625, 0.625, 0.2995], ["Si", 0.875, 0.875, 0.2995], ["Si", 0.0, 0.0, 0.2567], ["Si", 0.25, 0.25, 0.2567], ["Si", 0.0, 0.5, 0.2567], ["Si", 0.25, 0.75, 0.2567], ["Si", 0.5, 0.0, 0.2567], ["Si", 0.75, 0.25, 0.2567], ["Si", 0.5, 0.5, 0.2567], ["Si", 0.75, 0.75, 0.2567], ["Si", 0.125, 0.375, 0.2139], ["Si", 0.375, 0.125, 0.2139], ["Si", 0.125, 0.875, 0.2139], ["Si", 0.375, 0.625, 0.2139], ["Si", 0.625, 0.375, 0.2139], ["Si", 0.875, 0.125, 0.2139], ["Si", 0.625, 0.875, 0.2139], ["Si", 0.875, 0.625, 0.2139], ["Si", 0.0, 0.25, 0.1711], ["Si", 0.25, 0.0, 0.1711], ["Si", 0.0, 0.75, 0.1711], ["Si", 0.25, 0.5, 0.1711], ["Si", 0.5, 0.25, 0.1711], ["Si", 0.75, 0.0, 0.1711], ["Si", 0.5, 0.75, 0.1711], ["Si", 0.75, 0.5, 0.1711], ["Si", 0.125, 0.125, 0.1283], ["Si", 0.375, 0.375, 0.1283], ["Si", 0.125, 0.625, 0.1283], ["Si", 0.375, 0.875, 0.1283], ["Si", 0.625, 0.125, 0.1283], ["Si", 0.875, 0.375, 0.1283], ["Si", 0.625, 0.625, 0.1283], ["Si", 0.875, 0.875, 0.1283], ["Si", 0.0016, 0.0044, 0.0849], ["Si", 0.2505, 0.2464, 0.0866], ["Si", 0.0001, 0.5003, 0.0863], ["Si", 0.2479, 0.7516, 0.087], ["Si", 0.5044, 0.001, 0.0847], ["Si", 0.7465, 0.2526, 0.0837], ["Si", 0.5025, 0.5011, 0.0848], ["Si", 0.7527, 0.7483, 0.0844], ["Si", 0.1254, 0.374, 0.0456], ["Si", 0.3733, 0.1232, 0.0438], ["Si", 0.1339, 0.8829, 0.0436], ["Si", 0.3726, 0.6294, 0.0449], ["Si", 0.6247, 0.3793, 0.0383], ["Si", 0.878, 0.1321, 0.0408], ["Si", 0.6355, 0.8788, 0.0405], ["Si", 0.8796, 0.6225, 0.0416], ["Si", 0.9726, 0.2901, 0.0009], ["Si", 0.2587, 0.9775, 0.991], ["Si", 0.0016, 0.7606, 0.0033], ["Si", 0.2742, 0.4738, 0.0049], ["Si", 0.4772, 0.2649, 0.9996], ["Si", 0.7966, 0.9728, 0.9996], ["Si", 0.4691, 0.7875, 0.0061], ["Si", 0.7647, 0.4965, 0.9956], ["O", 0.1643, 0.8361, 0.5506], ["O", 0.5175, 0.8378, 0.6633], ["O", 0.3369, 0.6557, 0.5514], ["O", 0.7259, 0.8532, 0.7093], ["Si", 0.391, 0.9866, 0.8675], ["O", 0.25, 0.0941, 0.557], ["O", 0.2299, 0.3474, 0.6751], ["O", 0.6553, 0.2618, 0.6599], ["O", 0.9441, 0.7444, 0.6077], ["O", 0.4171, 0.1222, 0.8871], ["O", 0.6351, 0.2513, 0.88], ["Si", 0.8417, 0.646, 0.5956], ["Si", 0.9089, 0.5937, 0.7661], ["O", 0.2474, 0.9861, 0.8529], ["Si", 0.2681, 0.0513, 0.6047], ["O", 0.9611, 0.0933, 0.5587], ["In", 0.7821, 0.025, 0.5671], ["Si", 0.5579, 0.3394, 0.6893], ["O", 0.8106, 0.0859, 0.6291], ["Si", 0.5498, 0.1575, 0.9077], ["O", 0.4585, 0.4622, 0.4653], ["Si", 0.8578, 0.0234, 0.8268], ["O", 0.0703, 0.7572, 0.6875], ["O", 0.4132, 0.7622, 0.7875], ["Si", 0.1041, 0.9707, 0.8664], ["O", 0.6096, 0.022, 0.9053], ["O", 0.8487, 0.3773, 0.8683], ["O", 0.9997, 0.4979, 0.4788], ["O", 0.9627, 0.7259, 0.4912], ["O", 0.2048, 0.2753, 0.9014], ["O", 0.8759, 0.5759, 0.5507], ["O", 0.5345, 0.6468, 0.8923], ["O", 0.1252, 0.1137, 0.4481], ["O", 0.9455, 0.7401, 0.759], ["O", 0.2304, 0.7232, 0.4779], ["O", 0.4405, 0.2509, 0.6997], ["O", 0.7682, 0.6056, 0.8738], ["Si", 0.8878, 0.522, 0.8623], ["Si", 0.2444, 0.9923, 0.7306], ["O", 0.2142, 0.8897, 0.9507], ["O", 0.0554, 0.7173, 0.9572], ["Si", 0.3053, 0.2202, 0.6818], ["O", 0.8045, 0.9452, 0.866], ["O", 0.0041, 0.5471, 0.8915], ["In", 0.1136, 0.8025, 0.6197], ["O", 0.4733, 0.7185, 0.9609], ["O", 0.7653, 0.5547, 0.757], ["O", 0.0358, 0.2531, 0.9552], ["O", 0.3747, 0.8784, 0.4428], ["Si", 0.745, 0.2886, 0.8477], ["Si", 0.4471, 0.6403, 0.7592], ["O", 0.8158, 0.8726, 0.5342], ["O", 0.0925, 0.3151, 0.6061], ["O", 0.8043, 0.975, 0.7814], ["O", 0.5434, 0.6891, 0.7233], ["O", 0.0721, 0.0679, 0.9035], ["Si", 0.6769, 0.6512, 0.9112], ["Si", 0.6533, 0.4608, 0.7715], ["In", 0.1891, 0.6103, 0.699], ["Si", 0.4419, 0.9095, 0.7837], ["In", 0.1054, 0.0153, 0.5266], ["Si", 0.7305, 0.9393, 0.9101], ["O", 0.7744, 0.8286, 0.4545], ["O", 0.5215, 0.4651, 0.6669], ["O", 0.6246, 0.628, 0.4411], ["In", 0.121, 0.4323, 0.9179], ["O", 0.324, 0.4174, 0.5303], ["O", 0.3307, 0.9996, 0.7709], ["O", 0.359, 0.9342, 0.6112], ["O", 0.9748, 0.9584, 0.4754], ["O", 0.933, 0.9466, 0.7113], ["In", 0.6123, 0.5572, 0.6218], ["O", 0.2761, 0.6894, 0.9096], ["O", 0.9317, 0.553, 0.814], ["O", 0.2905, 0.475, 0.6069], ["O", 0.7493, 0.099, 0.7111], ["O", 0.871, 0.3919, 0.9834], ["In", 0.9278, 0.4502, 0.6749], ["Si", 0.5924, 0.1462, 0.4972], ["Si", 0.37, 0.5136, 0.5655], ["O", 0.2236, 0.1309, 0.7123], ["O", 0.3131, 0.918, 0.6935], ["O", 0.0881, 0.8308, 0.8839], ["Si", 0.3717, 0.8501, 0.653], ["O", 0.8151, 0.166, 0.8309], ["Si", 0.2157, 0.709, 0.5284], ["O", 0.376, 0.3721, 0.9885], ["O", 0.4205, 0.8695, 0.897], ["O", 0.6355, 0.1046, 0.5427], ["O", 0.859, 0.3617, 0.4393], ["Si", 0.7975, 0.9702, 0.7305], ["O", 0.3223, 0.584, 0.7403], ["O", 0.7044, 0.7028, 0.5974], ["O", 0.538, 0.9244, 0.7451], ["O", 0.7077, 0.5657, 0.953], ["O", 0.9014, 0.2594, 0.6704], ["O", 0.8179, 0.5284, 0.6301], ["O", 0.0959, 0.5201, 0.6504], ["O", 0.7055, 0.7962, 0.9213], ["Si", 0.1805, 0.4075, 0.6304], ["O", 0.3982, 0.9166, 0.9952], ["Si", 0.4222, 0.7295, 0.9134], ["O", 0.4846, 0.965, 0.8278], ["Si", 0.982, 0.5969, 0.5159], ["O", 0.4893, 0.2507, 0.503], ["O", 0.0065, 0.0016, 0.8285], ["Si", 0.8758, 0.8447, 0.4904], ["O", 0.9959, 0.5238, 0.731], ["O", 0.7918, 0.0111, 0.9498], ["O", 0.3171, 0.1603, 0.6352], ["O", 0.7062, 0.2008, 0.4694], ["O", 0.202, 0.5224, 0.9645], ["In", 0.0029, 0.1557, 0.6187], ["Si", 0.7734, 0.1761, 0.6683], ["O", 0.8932, 0.8608, 0.9952], ["Si", 0.581, 0.8261, 0.7097], ["O", 0.5326, 0.2113, 0.9548], ["Si", 0.1435, 0.1713, 0.9306], ["O", 0.5132, 0.5007, 0.5725], ["O", 0.6893, 0.3718, 0.8099], ["O", 0.28, 0.29, 0.4658], ["O", 0.2854, 0.7284, 0.6459], ["O", 0.5365, 0.0334, 0.4695], ["O", 0.1317, 0.0033, 0.6241], ["O", 0.2314, 0.1102, 0.9659], ["Si", 0.391, 0.3539, 0.4913], ["O", 0.1316, 0.9092, 0.7476], ["Si", 0.1579, 0.7757, 0.9254], ["O", 0.5294, 0.5373, 0.7834], ["Si", 0.0179, 0.8343, 0.7272], ["O", 0.1127, 0.6059, 0.5398], ["O", 0.631, 0.3682, 0.7325]]}, "definitions": "The barrier for holes is the channel's valence edge less the insulator's, and that for electrons is the insulator's conduction edge less the channel's. By our own rule, the glass's valence edge passes over one filled level for every 20 anions, which in oxides usually puts it 0.2 to 0.7 eV under the highest, and with nitrogen can put it further. Its conduction edge passes over up to as many empty levels that are spread over fewer than ten atoms.", "notes_on_the_results": {"why_null": "Most of this design's stacks have no gap, so charge can cross their interfaces and pin the line-up. The mean barriers are left null, as are those of each stack with no gap."}, "run_times": ["r²SCAN and HSE06 on the channel's crystal in our DFT code (8 atoms): 26 s on 16 vCPUs (Intel Xeon).", "melt, quench and vibrations of the glass with PET-MAD, 6 runs (116 atoms): 4,463 to 4,695 s each on 4 vCPUs (AMD EPYC).", "r²SCAN relaxation of the glass in our DFT code, 6 runs (116 atoms): 132 to 743 s each on 16 vCPUs (AMD EPYC, Intel Xeon).", "levels of the glass in our DFT code, once with HSE06 and twice with dielectric-dependent PBE0, 6 runs (116 atoms): 223 to 407 s each on 16 vCPUs (AMD EPYC).", "melt and quench of the insulator on the channel with PET-MAD, 10 runs (220 atoms): 550 to 1,349 s each on 16 vCPUs (AMD EPYC, Intel Xeon).", "r²SCAN relaxation of the stack in our DFT code, 10 runs (220 atoms): 84 to 249 s each on 16 vCPUs (AMD EPYC, Intel Xeon)."]}